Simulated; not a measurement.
{"formula": "Rb2PdI2Br4", "space_group": "I4/mmm", "property": "a calculation that gave no result", "of": {"calculation": "the phonons' Boltzmann equation", "settings": {"functional": "r2SCAN", "temperature": 300, "grain": 100}}, "method": {"name": "the phonons' Boltzmann equation, for the crystal as relaxed in r²SCAN+rVV10", "program": "dft"}, "notes": ["The remaining notes are on the crystal's structure and ground state.", "With spin–orbit coupling a gap in r²SCAN+rVV10 is usually too narrow, so it needn't be nearer the real one than the gap without."], "caution": "The crystal's structure or ground state is in some doubt; see the notes after the results.", "structure": {"cell": {"a": 8.266, "c": 8.796}, "sites": [["Rb", "4d", 0, 0.5, 0.25], ["Pd", "2a", 0, 0, 0], ["I", "4e", 0, 0, 0.3364], ["Br", "8h", 0.2101, 0.2101, 0]], "relaxed_in": "r²SCAN+rVV10", "starting_structure": "a measured one from the Crystallography Open Database"}, "ground_state": {"method": "r²SCAN+rVV10", "program": "dft", "energy_above_hull_meV_per_atom": 7, "magnetic_order": "none"}, "notes_on_the_results": {"notes": ["The conductivity isn't settled, since the fitted force constants miss the harmonic forces by 5.4%, where the limit is 5%. That is a failure of the fit, which can come of displacing a loosely held atom too far, and isn't a finding about the crystal.", "The remaining notes are on the crystal's structure and ground state.", "Its volume ends 6% smaller than in the measured structure from which it began, which is beyond the usual error.", "In r²SCAN+rVV10, a gap as narrow as this crystal's is often half the real one, or less."]}, "run_times": {"this_calculation": ["Drawing of randomly displaced supercells: 1 s on 4 vCPUs (AMD EPYC).", "r²SCAN+rVV10 single point, 90 runs: from 7 s (36 atoms, 4 k-points) to 25 s (45 atoms, 16 k-points) on 16 vCPUs (AMD EPYC), summing to 19 min.", "r²SCAN DFPT permittivity and Born charges with their ground state (9 atoms, 5×5×5 k-mesh, 7×7×7 k-mesh for the density and further k-points of its own for the field's response): 65 s on 16 vCPUs (AMD EPYC).", "phono3py, harmonic phonons, after a fit of force constants to given forces (9 atoms, 1,134 q-points): 22 s on 16 vCPUs (AMD EPYC).", "Together these used 5.4 vCPU-hours."]}}